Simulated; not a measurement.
{"formula": "CaMg9Zn2", "space_group": "I4_1/amd", "property": "optical response and colour of a metal", "method": {"name": "r²SCAN", "program": "dft", "known_error": "In our tests on 21 metals, its reflectance near 633 nm missed the measured one by 4 percentage points in the median, but by 19 to 28 in copper, TiN and AuAl₂, and in an earlier test by 38 in VN."}, "notes": ["The spectrum is that of independent particles, without local fields or spin–orbit coupling. The free electrons' damping isn't calculated, but taken as 0.1 eV. The transitions between bands are smeared by 0.1 eV, and their lifetimes, which would smooth peaks and dips, are left out.", "A reflectance is a flat surface's at normal incidence, and the colour is that of its mirror reflection in daylight. They and ε are means over polarisations. The film is free-standing and has that mean ε, and the sunlight is AM1.5G. The sphere is far smaller than the wavelength, and a value for a range is a mean over photon energy.", "The lowest plasmon is taken as the first energy at which ε₁ rises through zero with an ε₂ under 2, or under 5 if that zero is sharp. The strongest peak of energy loss can lie far higher. Over 8 eV ε₁ often grazes zero, so the plasmon can be many eV wide, and another zero could have counted. Its energy hasn't been tested against measurement."], "structure": {"origin_choice": 2, "cell": {"a": 11.966, "c": 7.55}, "sites": [["Ca", "4a", 0, 0.75, 0.125], ["Mg", "4b", 0, 0.25, 0.375], ["Mg", "32i", 0.1229, 0.0518, 0.1866], ["Zn", "8d", 0, 0, 0.5]], "relaxed_in": "r²SCAN", "starting_structure": "a calculated one from the Alexandria database"}, "values": {"unscreened_plasma_energy_of_free_electrons_eV": 3.46, "least_unscreened_plasma_energy_over_polarisations_eV": 3.05, "polarisation_of_plasmon_and_onset": "across c", "lowest_plasmon_eV": 10.74, "interband_onset_eV": null, "reflectance_percent": {"450 nm": 82, "550 nm": 81, "633 nm": 80, "650 nm": 81}, "permittivity_at_633_nm": {"ε1": -26, "ε2": 19}, "interband_ε2": {"0.5 eV": 117, "0.75 eV": 111, "1 eV": 93, "1.25 eV": 57, "1.5 eV": 39, "2 eV": 18, "3 eV": 5.1, "5 eV": 1.3}, "plasmonic_quality_−ε1/ε2_at_633_nm": 1.3, "colour_CIELAB": {"L*": 92, "a*": 0, "b*": -1, "C*": 1}, "sunlight_absorbed_by_an_opaque_piece_percent": 20, "daylight_through_a_10_nm_film_percent": 19, "width_of_hyperbolic_range_eV": 0.0, "absorption_of_a_small_sphere_in_water_um2_per_um3": {"400 to 700 nm": 8.8, "700 to 1350 nm": 2.1}, "mean_interband_ε2_from_800_to_2500_nm": 82}, "ground_state": {"method": "r²SCAN", "program": "dft", "energy_above_hull_meV_per_atom": 11, "magnetic_order": "none"}, "notes_on_the_results": {"notes": ["The free electrons' plasma energy is 3.46 eV (3.6 across c and 3.0 along c). The plasmon is given for light polarised across c, where the crystal conducts best. With the transitions between bands, the lowest plasmon lies at 10.74 eV, where that polarisation's ε₁ rises through zero and ε₂, with the free electrons' part, is 0.14.", "For light polarised across c, the ε₂ of the transitions between bands is already over 1 at 0.3 eV, the lowest energy that is looked at, so no onset is given. A clear window, in which it stays under 1 just above the plasmon, is looked for only where the plasmon lies under 5 eV.", "At 633 nm, depending on the polarisation, it reflects 81% across c and 79% along c, a contrast of 2 points.", "The absorption of a small sphere of it in water has no strong, clear peak between 0.5 and 5 eV, but rises to 317 μm² per μm³ by 5 eV. The sphere's plasmon needs ε₁ near −3.5 and a small ε₂.", "From 0.3 eV, the lowest energy that is looked at, to 0.85 eV, ε₁ is negative for one polarisation and positive for another. But to count as hyperbolic it has to be larger in size than ε₂ in both, and no such range is 0.05 eV wide. Within that stretch it comes nearest at 0.40 eV, where ε is −34 + 176i across c and 46 + 93i along c."]}, "run_times": {"this_property": ["r²SCAN single point with independent-particle optics (24 atoms, 108 k-points, 54-point k-mesh for the optics, 288 bands, k·p interpolation between the k-points): 6.2 min on 4 vCPUs (Intel Xeon)."]}}